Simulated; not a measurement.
{"fragment": "CCHCH2CCCH2CHC", "formula": "C8H6", "face": "Rh(211)", "about": "Part of a network of reactions for the thermal atomic layer deposition of Rh on itself. The slab was cut from the crystal at rev-vdW-DF2's lattice (a = 3.811 Å), and is 8.4 Å thick, with its lowest 50% of atoms held. It has (111) terraces three atoms wide, between (100) steps. In rev-vdW-DF2's tests of this slab with Cl, CO and an adatom, a finer k-mesh than the energies' moved an energy of adsorption by up to 0.02 eV (1.3%), a wider cell (where the site was the same) by 0.006 eV (0.4%), and more held layers by 0.03 eV (1.7%), where the percentages are of those energies' mean size. The clean slab has no moment in rev-vdW-DF2, but r²SCAN+rVV10 has a magnetic state that is 2 meV an atom lower, which isn't used.", "method": "Plane-wave PAW DFT. rev-vdW-DF2 made the structures and vibrations, from starts that learned potentials proposed, and r²SCAN+rVV10, optB88-vdW and RPBE are single points on those structures. optB88-vdW is close kin to rev-vdW-DF2, so their agreement shows little, and RPBE has no dispersion, so it binds large fragments too weakly. A star marks what is adsorbed. Each fragment is alone in its cell on a clean face, where a film that grows is crowded and rough. Energies are electronic, with no zero-point energy unless they say so. The slab is Rh72, with its lowest 36 atoms held, in a cell of 1.07 nm² by 25 Å, with a dipole correction. Its k-mesh is 2×2 shifted for structures and 3×3 for energies, which are extrapolated from a Gaussian smearing of 0.2 eV. Each energy had a search for lower electronic states. rev-vdW-DF2's also tested for a magnet, and the other methods have spin only where it found one. Free molecules and solids were relaxed in rev-vdW-DF2 too, in cells and meshes of their own, and each method has one cutoff for them and the slab. Atoms count as bonded within 1.22 times the sum of their covalent radii plus 0.1 Å, and hollows of different stacking aren't told apart. Wavenumbers are with the slab held still, so by the reduced mass the stretch of a bond to one of its atoms is too low, by up to about half where that atom is much the lighter.", "search": "The learned potential PET-MAD relaxed 112 starts, which were made by docking it at random sites. It then tried 96 changes to the lowest. Another learned potential relaxed 144 more starts. DFT relaxed 5 of the proposed structures.", "known_errors": ["Against 9 binding energies of H, O and small molecules on Ru, Rh and Ir, derived from measurements, the mean absolute error was 0.33 eV (29% of the mean size) in rev-vdW-DF2, 0.49 (43%) in r²SCAN+rVV10, 0.33 (29%) in optB88-vdW and 0.29 (25%) in RPBE. In rev-vdW-DF2, all of them were too strong. RPBE's error is mostly that of NH₃ and two alkanes, which it binds too weakly or not at all. In rev-vdW-DF2, 7 differences between them of over 0.2 eV (0.61 on average) were 25% off, and 100% had the right sign. So rev-vdW-DF2 missed our pass mark (0.2 eV and 25%, with differences under 50% off and 85% right in sign). Trends between faces are barely tested. No measured case had a halogen, a precursor or a large ligand, or was on Mo or a compound.", "A random 75 early fragments were searched again, about three times as hard and from another seed. In rev-vdW-DF2 that found a state over 0.1 eV lower (3% of a mean formation energy) in 6 of them, by at most 0.8 eV. The larger ones among them had had about 50 to 65 starts on PET-MAD, where later ones have 112."], "first_starts_that_became_something_else_on_PET-MAD": {"cyclo[CCCH2CHCCCHCH2]*": 2}, "formation_energy_eV": {"reaction": "8 CH4(g) → CCHCH2CCCH2CHC* + 13 H2(g)", "rev-vdW-DF2": 7.17, "r²SCAN+rVV10": 7.93, "optB88-vdW": 7.48, "RPBE": 10.51, "range": "3.34 eV, 40% of their mean size (0.76 eV without RPBE)", "signs": "agree"}, "in_rev-vdW-DF2": {"bonded": "C to 3 Rh; C to 1 Rh (×2); C to 2 Rh (×2); C to 4 Rh", "bonds_to_the_slab_Å": {"C1–Rh(s)": [1.99, 1.99, 2.02], "C2–Rh(s)": [2.27], "C7–Rh(s)": [2.06, 2.09], "C8–Rh(s)": [2.1, 2.16], "C12–Rh(s)": [2.21], "C14–Rh(s)": [2.05, 2.08, 2.12, 2.34]}, "own_bonds_Å": {"C1–C2": 1.46, "C2–C4": 1.55, "C4–C7": 1.53, "C7–C8": 1.44, "C8–C9": 1.53, "C9–C12": 1.52, "C12–C14": 1.46}, "bader_charge_e": -1.02, "bader_charges_e": {"C1": -0.34, "C2": -0.09, "C4": 0.05, "C7": -0.2, "C8": -0.2, "C9": 0.05, "C12": -0.07, "C14": -0.38}, "work_function_eV": {"clean": 5.15, "with_it": 4.5}, "d_band_centre_of_the_bonded_atoms_when_clean_eV": -1.78, "largest_move_of_a_slab_atom_Å": 0.23, "wavenumbers_cm-1": "192 218 226 255 291 311 324 354 357 391 420 452 455 505 565 578 679 776 811 836 861 888 907 938 992 1056 1073 1100 1122 1168 1188 1222 1261 1267 1379 1382 2848 2851 2907 2929 2937 2971", "poses_and_their_eV_above_it_on_the_structures_mesh": [["C to 3 Rh; C to 1 Rh (×2); C to 2 Rh (×2); C to 4 Rh", 0.0], ["C to 3 Rh; C to 1 Rh (×2); C to 2 Rh (×2); C to 4 Rh", 0.1], ["C to 4 Rh; C to 1 Rh (×2); C to 2 Rh (×2); C to 3 Rh", 0.17], ["C to 4 Rh; C to 1 Rh (×2); C to 2 Rh (×2); C to 3 Rh", 0.3], ["C to 3 Rh (×2); C to 1 Rh (×2); C to 2 Rh (×2)", 0.35]], "structure_Å": "C1 0.00 0.00 0.22; C2 -0.38 -1.04 1.17; H3 -1.05 -0.70 1.98; C4 0.82 -1.88 1.67; H5 1.55 -1.19 2.15; H6 0.47 -2.57 2.46; C7 1.52 -2.70 0.59; C8 2.93 -3.00 0.54; C9 3.82 -3.45 1.69; H10 3.23 -4.02 2.43; H11 4.25 -2.57 2.22; C12 4.92 -4.33 1.11; H13 5.70 -4.67 1.81; C14 4.38 -5.33 0.18; Rh(s) -0.70 -0.67 -1.51; Rh(s) -0.35 1.84 -0.55; Rh(s) 1.78 0.20 -0.64; Rh(s) -1.93 -2.29 0.09; Rh(s) 1.41 -2.34 -1.43; Rh(s) 0.10 -4.11 0.00; Rh(s) 3.48 -4.05 -1.26; Rh(s) 3.85 -1.50 -0.61; Rh(s) 5.99 -3.24 -0.49; Rh(s) 5.63 -5.73 -1.40; Rh(s) 2.11 -5.88 0.03; Rh(s) 4.25 -7.40 0.04"}, "run_times": ["a search for a fragment's poses with the learned potential PET-MAD (86 atoms): 688 s on 16 vCPUs (AMD EPYC).", "relaxations with a learned potential, and not DFT (86 atoms): 21 s on one shared H100.", "rev-vdW-DF2 relaxation of a slab, 6 runs (72 to 86 atoms): 34 to 190 s each on 16 vCPUs (AMD EPYC, Intel Xeon).", "rev-vdW-DF2 single point on a slab, with a search for lower electronic states, 3 runs (72 to 86 atoms): 25 to 363 s each on 16 vCPUs (AMD EPYC).", "r²SCAN+rVV10 single point on a slab, with a search for lower electronic states, 2 runs (72 to 86 atoms): 122 to 286 s each on 16 vCPUs (AMD EPYC, Intel Xeon).", "optB88-vdW single point on a slab, with a search for lower electronic states, 2 runs (72 to 86 atoms): 38 to 112 s each on 16 vCPUs (AMD EPYC, Intel Xeon).", "RPBE single point on a slab, with a search for lower electronic states, 2 runs (72 to 86 atoms): 29 to 124 s each on 16 vCPUs (AMD EPYC, Intel Xeon).", "rev-vdW-DF2 force constants of an adsorbate by finite differences in the DFT code, 3 runs (86 atoms): 466 to 1,247 s each on 16 vCPUs (AMD EPYC, Intel Xeon)."]}